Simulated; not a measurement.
{"formula": "Ni2HfSn", "space_group": "Fm-3m", "property": "relaxed structure and ground state", "method": {"name": "RPBE", "program": "dft", "in_general": "The crystal is relaxed with density functional theory in a plane-wave PAW code, using RPBE, a GGA functional, with spin. DFT starts from a learned potential's guess (PET-MAD or PET-OMat) where that lies near the starting structure, and from the starting structure too where the guess goes far. A few collinear magnetic orders are tried wherever a moment survives, and the relaxation keeps the starting symmetry unless such an order lowers it. All this is at 0 K, for perfectly ordered crystals, without zero-point energy, spin–orbit coupling, a Hubbard U or long-range dispersion forces."}, "values": {"volume_Å3_per_atom": 15.92, "density_g_per_cm3": 10.81, "formation_energy_eV_per_atom": -0.445, "band_gap_eV": 0.0, "magnetic_order": "none"}, "structure": {"cell": {"a": 6.339}, "sites": [["Ni", "8c", 0.25, 0.25, 0.25], ["Hf", "4a", 0, 0, 0], ["Sn", "4b", 0.5, 0.5, 0.5]], "relaxed_in": "RPBE", "starting_structure": "a measured one from the Crystallography Open Database", "before_relaxation": {"space_group": "Fm-3m", "cell": {"a": 6.24}, "sites": [["Ni", "8c", 0.25, 0.25, 0.25], ["Hf", "4a", 0, 0, 0], ["Sn", "4b", 0.5, 0.5, 0.5]]}}, "measured": ["Measured at an unlisted temperature: a = 6.240 Å (Journal of Magnetism and Magnetic Materials 30, 374, 1983; COD 1523151). The relaxed volume is 4.8% larger."], "notes_on_the_results": {"notes": ["Relaxed Ni₂HfSn: space group Fm-3m, 4 atoms in the primitive cell, 15.92 Å³ per atom, 10.81 g/cm³", "Neighbours: Ni has 4 Hf at 2.74 Å, 4 Sn at 2.74 Å and 6 Ni at 3.17 Å. Hf has 8 Ni at 2.74 Å and 6 Sn at 3.17 Å. Sn has 8 Ni at 2.74 Å and 6 Hf at 3.17 Å.", "Formation energy: −0.445 eV per atom, from ferromagnetic fcc Ni (space group Fm-3m), hcp Hf (space group P6_3/mmc) and grey Sn (space group Fd-3m).", "Magnetism: no moments. No lower state came from starting with parallel spins.", "Band gap (RPBE): none, so it is a metal. The density of states at the Fermi level, averaged over about 0.1 eV, is 0.53 per eV per atom."]}, "run_times": {"this_calculation": ["RPBE single point, 4 runs (4 atoms): from 3 s (5×5×5 k-mesh, spin-polarised) to 6 s (8×8×8 k-mesh, spin-polarised, light settings) on 4 vCPUs (Intel Xeon), summing to 18 s.", "RPBE relaxation, 2 runs (4 atoms): 8 s (9×9×9 k-mesh, 5 steps) and 11 s (15×15×15 k-mesh, 4 steps) on 4 vCPUs (Intel Xeon).", "RPBE single point with band energies (4 atoms, 9×9×9 k-mesh, bands at 132 k-points): 6 s on 4 vCPUs (Intel Xeon).", "Together these used 2.9 vCPU-minutes."]}}